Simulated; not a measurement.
{"formula": "TaWSi", "space_group": "Pnma", "property": "electric field gradients and quadrupole couplings", "method": {"name": "r²SCAN", "program": "dft", "known_error": "In our tests on 74 crystals, 83 quadrupole couplings of various elements lay typically 10% from the measured ones, and within 25% four times in five, though small ones can be far off."}, "notes": ["The gradients are for atoms at rest. Vzz is the tensor's principal value of largest size. A coupling is the size of eQVzz/h, for the isotope's tabulated quadrupole moment Q (Stone, IAEA, INDC(NDS)-0833, 2021).", "Spin–orbit coupling is left out, which can move the gradients at and beside Ta and W. In our tests it moved some heavy elements' by next to nothing, and Bi's in Bi₂Se₃ by over half.", "We haven't compared a gradient at W with measurement, so the known error doesn't cover it."], "caution": "Some of these results are doubtful; see the notes after them.", "structure": {"cell": {"a": 6.755, "b": 3.398, "c": 8.045}, "sites": [["Ta", "4c", 0.0378, 0.25, 0.162], ["W", "4c", 0.1401, 0.25, 0.5618], ["Si", "4c", 0.2565, 0.25, 0.8572]], "relaxed_in": "r²SCAN", "starting_structure": "a calculated one from the Alexandria database"}, "values": {"sites": {"Ta": {"Vzz_1e21_V_per_m2": 7.32, "asymmetry": 0.16, "Vzz_axis": "at 57° to its shortest bond (to Si)", "isotope": "181Ta", "quadrupole_coupling_size_MHz": 561, "highest_NQR_line_MHz": 120}, "W": {"Vzz_1e21_V_per_m2": -15.7, "asymmetry": 0.33}, "Si": {"Vzz_1e21_V_per_m2": 1.96, "asymmetry": 0.82}}}, "ground_state": {"method": "r²SCAN", "program": "dft", "energy_above_hull_meV_per_atom": 62, "magnetic_order": "none"}, "notes_on_the_results": {"notes": ["By Löwdin's projections, Ta's d orbitals hold 4.16 electrons, and dxy + dx²−y² − (dxz + dyz)/2 − dz² is +0.03, with z along the axis of Vzz. These counts move charge from anions to cations, so they compare only between sites with like neighbours, and to about 0.03 electron. A positive imbalance makes Vzz more positive, but uneven p orbitals, which aren't counted, often outweigh it.", "At W and Si, a coarser mesh of k-points may change the gradient by up to a quarter, or by 0.04 × 10²¹ V/m² where it is small.", "Where the asymmetry is near 1, Vzz's sign and axis say little.", "The remaining notes are on the crystal's structure and ground state.", "The crystal lies 62 meV per atom above another structure of this formula, one from our own calculations in space group P-62m."]}, "run_times": {"this_property": ["r²SCAN single point with electric field gradients (12 atoms, 980 k-points): 9 s on 16 vCPUs (AMD EPYC).", "r²SCAN single point with electric field gradients (12 atoms, 480 k-points): 16 s on 4 vCPUs (AMD EPYC).", "r²SCAN single point (12 atoms, 480 k-points): 27 s on 4 vCPUs (AMD EPYC).", "Together these used 5.3 vCPU-minutes."]}}